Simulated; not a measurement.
{"formula": "Pt2Ag4Au3", "space_group": "C2/m", "property": "electric field gradients and quadrupole couplings", "method": {"name": "r²SCAN", "program": "dft", "known_error": "These runs use's own PAW data, which differ from the ground state's."}, "notes": ["The gradients are for atoms at rest. Vzz is the tensor's principal value of largest size. A coupling is the size of eQVzz/h, for the isotope's tabulated quadrupole moment Q (Stone, IAEA, INDC(NDS)-0833, 2021). A site's number counts its element's sites in the structure's order.", "Spin–orbit coupling is left out, which can move the gradients at and beside Pt and Au. In our tests it moved some heavy elements' by next to nothing, and Bi's in Bi₂Se₃ by over half.", "We haven't compared a gradient at Pt with measurement, so the known error doesn't cover it."], "caution": "Some of these results are doubtful; see the notes after them.", "structure": {"cell": {"a": 12.15, "b": 4.073, "c": 6.444, "beta": 108.71}, "sites": [["Pt", "4i", 0.33, 0, -0.0004], ["Ag", "4i", 0.2224, 0, 0.3313], ["Ag", "4i", 0.4452, 0, 0.6711], ["Au", "2a", 0, 0, 0], ["Au", "4i", 0.112, 0, 0.6687]], "relaxed_in": "r²SCAN", "starting_structure": "a calculated one from the Alexandria database"}, "values": {"sites": {"Pt": {"Vzz_1e21_V_per_m2": 4.23, "asymmetry": 0.05}, "Ag1": {"Vzz_1e21_V_per_m2": 1.5, "asymmetry": 0.94}, "Ag2": {"Vzz_1e21_V_per_m2": -0.96, "asymmetry": 0.4}, "Au1": {"Vzz_1e21_V_per_m2": 9.78, "asymmetry": 0.08, "Vzz_axis": "at 39° to its shortest bond (to Ag)", "isotope": "197Au", "quadrupole_coupling_size_MHz": 129, "highest_NQR_line_MHz": 64.8}, "Au2": {"Vzz_1e21_V_per_m2": -5.36, "asymmetry": 0.34, "Vzz_axis": "at 16° to its shortest bond (to Pt)", "isotope": "197Au", "quadrupole_coupling_size_MHz": 70.9, "highest_NQR_line_MHz": 36.2}}}, "ground_state": {"method": "r²SCAN", "program": "dft", "energy_above_hull_meV_per_atom": 31, "magnetic_order": "none"}, "notes_on_the_results": {"notes": ["By Löwdin's projections in the DFT code, Au1's d orbitals hold 9.75 electrons, and dxy + dx²−y² − (dxz + dyz)/2 − dz² is −0.03, with z along the axis of Vzz; Au2's d orbitals hold 9.77 electrons, and dxy + dx²−y² − (dxz + dyz)/2 − dz² is +0.02, with z along the axis of Vzz. These counts move charge from anions to cations, so they compare only between sites with like neighbours, and to about 0.03 electron. A positive imbalance makes Vzz more positive, but uneven p orbitals, which aren't counted, often outweigh it.", "The gradient at Pt is what is left of large parts that cancel.", "The gradient at Au1 and Au2 is less sure than the known error says. Those of linear gold(I) were 11 to 38% too small, and those of square-planar gold(III) up to 1.9 mm/s off, most of all where the measured one is near zero.", "At Pt, Ag1 and Ag2, a coarser mesh of k-points may change the gradient by up to a quarter, or by 0.04 × 10²¹ V/m² where it is small.", "Where the asymmetry is near 1, Vzz's sign and axis say little."]}, "run_times": {"this_property": ["r²SCAN single point with electric field gradients (9 atoms, 2,640 k-points): 85 s on 16 vCPUs (Intel Xeon).", "r²SCAN single point with electric field gradients on a coarser k-mesh as a check (9 atoms, 1,375 k-points): 31 s on 16 vCPUs (Intel Xeon).", "r²SCAN single point (9 atoms, 640 k-points): 11 s on 16 vCPUs (AMD EPYC).", "Together these used 34 vCPU-minutes."]}}